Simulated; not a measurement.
{"step": "HfBr3* → HfBr2* + Br*", "face": "HfN(100)", "about": "Part of a network of reactions for the thermal atomic layer deposition of HfN on itself. The slab was cut from the crystal at rev-vdW-DF2's lattice (a = 4.529 Å), and is 6.9 Å thick, with its lowest 50% of atoms held and Hf and N outermost. In rev-vdW-DF2 it had the lowest surface energy of 6 endings with the film's own formula, of 6 low-index faces that aren't polar, each in its smallest cell. In rev-vdW-DF2's tests of this slab with Cl, CO and an adatom, a finer k-mesh than the energies' moved an energy of adsorption by up to 0.02 eV (1.1%), a wider cell (where the site was the same) by 0.01 eV (0.6%), and more held layers by 0.07 eV (3.0%), where the percentages are of those energies' mean size. Its low work function can bring the program's warning of density in the vacuum, but 7.5 Å more vacuum moved the energies of NH₃, NH₂ and Br by at most 0.001 eV (0.1% of their binding). Vibrations are taken on a rigid slab, so by the reduced mass the stretch of a bond to one of its N, other than H's, can be a quarter or more too low.", "method": "Plane-wave PAW DFT in our DFT code. rev-vdW-DF2 made the structures and vibrations, from starts that learned potentials proposed, and r²SCAN+rVV10, optB88-vdW and RPBE are single points on those structures. optB88-vdW is close kin to rev-vdW-DF2, so their agreement shows little, and RPBE has no dispersion, so it binds large fragments too weakly. A star marks what is adsorbed. Each fragment is alone in its cell on a clean face, where a film that grows is crowded and rough. Energies are electronic, with no zero-point energy unless they say so. The slab is Hf40N40, with its lowest 40 atoms held, in a cell of 1.03 nm² by 22.5 Å, with a dipole correction. Its k-mesh is 2×2 shifted for structures and 3×3 for energies, which are extrapolated from a Gaussian smearing of 0.2 eV. Each energy had a search for lower electronic states. rev-vdW-DF2's also tested for a magnet, and the other methods have spin only where it found one. Wavenumbers are with the slab held still, so by the reduced mass the stretch of a bond to one of its atoms is too low, by up to about half where that atom is much the lighter. Reactants and products are each at their lowest found, and apart, from runs that aren't among those timed here. Atoms count as bonded within 1.22 times the sum of their covalent radii plus 0.1 Å, and hollows of different stacking aren't told apart.", "search": "The learned potential PET-MAD began 18 scans and 40 guesses with the bonds half made, and refined the lowest, which it also tried at 24 other places. Another learned potential climbed from 32 copies of the lowest tops. DFT tried 1 of the lowest paths, and a lower one may exist. Moves between sites and conformers are taken to be faster than the step. One calculator jumped between all these structures, which is the likely cause of any warning on its trajectory's energy.", "known_errors": ["Against 15 barriers of small molecules on Ru, Rh, Ir and NiAl, derived from measurements (three are those of functionals that match molecular beams, one of them RPBE), the mean absolute error was 0.41 eV (46% of the mean size) in rev-vdW-DF2, 0.50 (55%) in r²SCAN+rVV10, 0.35 (39%) in optB88-vdW and 0.16 (18%) in RPBE. On average rev-vdW-DF2 put the 7 from the gas 0.56 eV (77%) too low, the 5 splittings on the surface 0.29 eV (31%) too low and the 3 recombinations 0.28 eV (22%) too high. In rev-vdW-DF2, 29 differences between them of over 0.2 eV (0.87 on average) were 58% off, and 86% had the right sign. So rev-vdW-DF2 missed our pass mark (0.2 eV and 25%, with differences under 50% off and 85% right in sign). RPBE met it. Trends between faces are barely tested. No measured case had a halogen, a precursor or a large ligand, or was on Mo or a silicide.", "In all 26 whole reactions that were checked against tabulated enthalpies (of metal halides, carbonyls and RuO₄), all four methods put the way from the gaseous precursor to the film too far uphill, by a mean 1.6 to 1.9 eV a molecule (47% to 57% of the mean size). Their spread doesn't show this error, and how it's shared among the steps is unknown.", "A random 162 steps were searched again on PET-MAD alone, about three times as hard and from another seed. In rev-vdW-DF2 its top was over 0.1 eV lower (about 14% of a typical barrier) in 24, and that much higher in 11. Only 10 of the lower ones were converged saddles that lead to the products, and those were at most 0.5 eV lower.", "As a test of the program alone, VASP made r²SCAN+rVV10 single points on the same structures for 1099 steps of smaller fragments without spin. Its barriers differed from our DFT code's by a mean 0.004 eV (0.6% of their mean size), and by at most 0.03."], "outcome": "The top is a saddle that was converged on DFT's forces, with a negative curvature along its mode. DFT relaxations from its two sides gave the structures before and after it. Those could stop at 0.05 eV/Å, so either may be a shelf and no true minimum.", "top_above_the_reactants_eV": {"rev-vdW-DF2": 0.28, "r²SCAN+rVV10": 0.35, "optB88-vdW": 0.23, "RPBE": 0.29, "range": "0.12 eV, 42% of their mean size (0.12 eV without RPBE)"}, "reaction_energy_eV": {"rev-vdW-DF2": -0.12, "r²SCAN+rVV10": -0.13, "optB88-vdW": -0.18, "RPBE": -0.3, "range": "0.18 eV, 99% of their mean size (0.06 eV without RPBE)", "signs": "agree"}, "rates": {"about": "By transition-state theory, at kT/h over the highest in free energy of the top and the two sides, with no tunnelling, diffusion or count of equivalent paths. Where two fragments meet, a constant is per site, and is to be multiplied by both coverages. The adsorbate's atoms vibrate harmonically on a rigid slab, with imaginary modes and those under 50 cm⁻¹ raised to that, which understates the entropy of what is loosely bound.", "°C": [200, 300, 400], "forward": {"rev-vdW-DF2_zero_point_change_to_the_top_eV": -0.01, "rev-vdW-DF2_prefactor_over_the_top_at_300_°C_per_s": "2.5e+12", "log10_rate_constant_per_s": {"rev-vdW-DF2": [9.5, 10.0, 10.4], "r²SCAN+rVV10": [8.7, 9.4, 9.8], "optB88-vdW": [10.0, 10.4, 10.7], "RPBE": [9.3, 9.9, 10.3], "range": [1.3, 1.0, 0.9], "range_without_RPBE": [1.3, 1.0, 0.9]}}, "backward": {"rev-vdW-DF2_zero_point_change_to_the_top_eV": 0.0, "rev-vdW-DF2_prefactor_over_the_top_at_300_°C_per_s": "1.1e+12", "log10_rate_constant_per_s": {"rev-vdW-DF2": [7.8, 8.5, 9.1], "r²SCAN+rVV10": [7.0, 7.8, 8.5], "optB88-vdW": [7.7, 8.4, 9.0], "RPBE": [5.7, 6.8, 7.6], "range": [2.1, 1.7, 1.5], "range_without_RPBE": [0.8, 0.7, 0.6]}}}, "in_rev-vdW-DF2": {"apart": {"HfBr3*": "Hf to 4 Hf and 1 N; Br to 1 Hf (×3)", "HfBr2*": "Hf to 4 Hf and 1 N; Br to 1 Hf (×2)", "Br*": "Br to 1 Hf"}, "along_the_path": {"before": {"eV_against_the_top_on_the_structures_mesh": -0.23, "parting_Hf1–Br4_Å": 2.76, "bonded": "Hf to 4 Hf and 1 N; Br to 1 Hf (×3)"}, "top": {"eV_against_the_top_on_the_structures_mesh": 0.0, "parting_Hf1–Br4_Å": 3.45, "bonded": "Hf to 4 Hf and 1 N; Br to 1 Hf (×2); Br to 2 Hf"}, "after": {"eV_against_the_top_on_the_structures_mesh": -0.28, "parting_Hf1–Br4_Å": 5.18, "bonded": "Hf to 4 Hf and 1 N; Br to 1 Hf (×3)"}}, "at_the_top": {"bonds_to_the_slab_Å": {"Hf1–N(s)": [2.08], "Hf1–Hf(s)": [3.04, 3.12, 3.15, 3.16], "Br2–Hf(s)": [2.8], "Br3–Hf(s)": [2.81], "Br4–Hf(s)": [2.77, 3.29]}, "own_bonds_Å": {"Hf1–Br2": 2.61, "Hf1–Br3": 2.6}, "bader_charge_e": -0.83, "bader_charges_e": {"Hf1": 1.18, "Br2": -0.66, "Br3": -0.66, "Br4": -0.7}, "work_function_eV": {"clean": 2.87, "with_it": 3.85}, "d_band_centre_of_the_bonded_atoms_when_clean_eV": 1.44, "largest_move_of_a_slab_atom_Å": 0.19, "wavenumbers_cm-1": "42i 45 52 59 68 82 102 107 137 146 183 209", "structure_Å": "Hf1 0.00 0.00 2.07; Br2 2.24 -1.17 2.74; Br3 -2.20 1.19 2.78; Br4 2.12 2.68 2.55; Hf(s) 1.07 2.17 0.04; Hf(s) 2.08 -0.95 -0.05; Hf(s) -2.05 1.13 -0.03; Hf(s) -1.03 -1.98 0.00; N(s) 0.02 0.10 -0.01; Hf(s) 4.04 3.13 -0.08"}}, "run_times": ["a search for a fragment's poses with the learned potential PET-MAD (84 atoms): 409 s on 16 vCPUs (AMD EPYC).", "a search for a step's saddles with the learned potential PET-MAD (84 atoms): 504 s on 16 vCPUs (AMD EPYC).", "rev-vdW-DF2 search for a saddle and its ends in our DFT code, with the learned potential PET-MAD choosing the steps (84 atoms): 732 s on 16 vCPUs (Intel Xeon).", "rev-vdW-DF2 relaxation of a slab in our DFT code (80 atoms): 41 s on 16 vCPUs (AMD EPYC).", "rev-vdW-DF2 single point on a slab in our DFT code, with a search for lower electronic states, 3 runs (80 to 84 atoms): 29 to 518 s each on 16 vCPUs (AMD EPYC).", "r²SCAN+rVV10 single point on a slab in our DFT code, with a search for lower electronic states, 2 runs (80 to 84 atoms): 193 to 399 s each on 16 vCPUs (AMD EPYC, Intel Xeon).", "optB88-vdW single point on a slab in our DFT code, with a search for lower electronic states, 2 runs (80 to 84 atoms): 97 to 164 s each on 16 vCPUs (AMD EPYC, Intel Xeon).", "RPBE single point on a slab in our DFT code, with a search for lower electronic states, 2 runs (80 to 84 atoms): 51 to 60 s each on 16 vCPUs (AMD EPYC).", "searches for saddles and their ends with a learned potential, and not DFT (84 atoms): 16 s on one shared H100.", "rev-vdW-DF2 force constants of an adsorbate by finite differences in our DFT code (84 atoms): 661 s on 16 vCPUs (Intel Xeon)."]}